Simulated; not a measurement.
{"material": "amorphous SiO₂/largely crystalline HfO₂ with an oxide layer of 75% Ca and 25% W", "family": "dipole layers between amorphous silica and largely crystalline hafnia", "design": {"dopant": "W", "codopant": "Ca", "share": 75}, "added_cations_1e14_per_cm2": {"Ca": 5.44, "W": 1.81}, "method": "Learned potentials made this structure. NEP89 quenched the two films, and PET-MAD relaxed them, and then, with every mass set to 25 u, melted the middle of the stack at 5000 K, held it at 3200 K for 4.5 ps, cooled it to 1400 K in 9 ps and then to 100 K, and relaxed it. r²SCAN at 500 eV (PAW, Γ point, dipole correction) then relaxed it for up to 12 steps, towards 0.12 eV/Å. Atoms tagged 0 stayed where the potentials put them, and those tagged 2 moved as one body. The undoped stacks' and crystalline oxides' values were calculated beforehand in the DFT code, with the same PAW files. A threshold shift is the vacuum step of a blank, which is the same stack with a layer of HfO₂, less this stack's.", "check_against_measurements": "This method missed its check: for six elements, differences between mean shifts were 0.32 V off, where 0.25 was allowed and predicting no change gives 0.44. That supports a large change's direction, and not its size. The other quantities are unchecked. No measured shift was compared for Ca. No measured shift was compared for W.", "limits": "There is no silicon channel, gate metal or fixed charge, and the layer was put at the interface by hand. The potentials have no explicit long-range electrostatics. PET-MAD's energies favour large dipoles more than r²SCAN's do, so it probably exaggerates differences between layers. The slab's free faces can set its gap. The melt's height is fixed by an assumed volume for each oxide, which the added thickness mostly repeats.", "note": "This is one small glass. Its step scatters from glass to glass by 0.6 to 1.2 V, depending on the layer, so only the mean of many is a prediction. A state's shares are as the DFT code divides it among the atoms, and another division would give other shares.", "zero_of_the_shifts": "The blank only adds HfO₂ to HfO₂, which should shift nothing, yet its vacuum step lies 0.26 ± 0.05 V from that of the stack with no layer, for an unknown cause. So the zero of these shifts is unsure by about that much, and those from the blank were mostly more negative than the measured ones.", "threshold_shift_of_all_cells_V": {"mean": -0.67, "standard_error": 0.084, "cells": 128, "mean_from_the_stack_with_no_layer": -0.406}, "r2SCAN": {"vacuum_step_hafnia_less_silica_eV": -1.034, "slab_gap_eV": 3.243, "highest_filled_state_shares": {"O": 0.94, "Si": 0.0, "Hf": 0.05, "Ca": 0.0, "W": 0.0}, "lowest_empty_state_shares": {"O": 0.39, "Si": 0.01, "Hf": 0.04, "Ca": 0.02, "W": 0.54}, "threshold_shift_V": -0.394, "largest_force_left_eV_per_angstrom": 0.092, "dopants": {"Ca": {"effective_coordination_number": 5.36, "oxygen_bond_angstrom": 2.374, "share_of_its_oxygens_on_Si": 0.55, "share_of_its_oxygens_on_Hf": 0.52}, "W": {"effective_coordination_number": 5.07, "oxygen_bond_angstrom": 1.868, "share_of_its_oxygens_on_Si": 0.27, "share_of_its_oxygens_on_Hf": 0.55}}, "Si_O_Si_bridges": 40, "oxygens_on_one_Si": 16, "O_O_bonds": 0}, "structure_from_the_learned_potentials": {"cell_angstrom": [10.5, 10.5, 29.0], "elements": "O Si Si Si O O O Si O O O Si Si O Si O Si Si Si O Si O O Si O O O Si Si O O O O O Si O O Si O O Si O O O O Si O O Si O O O O Si O Si O O O Si Si O O Si O O O O O O O O O O O O O O O Hf O O O Hf O O O Hf O O Hf O Hf O O O O Hf O O O Hf O O Hf O O Hf Hf Hf O O O Hf O Hf O O O O O Hf Hf Hf Hf O O O Hf Hf O O Hf O O O Hf Hf Hf O Hf O O O O O O O Ca W Ca O O W O Ca O O Ca O O Ca Ca O", "tags": "00111100000110111001000110100110001110100111110011010100111110001101111012212111111212121221211121122221122121122121221212122111122212221121222111111111111111111111", "positions_angstrom": [[3.377, 3.662, 5.866], [4.443, 4.417, 6.85], [7.253, 6.739, 8.972], [1.823, 1.438, 16.874], [7.714, 8.111, 13.609], [1.394, 6.165, 14.394], [4.053, 10.207, 8.315], [3.452, 9.07, 7.312], [10.32, 10.194, 5.68], [0.429, 7.787, 6.963], [9.6, 4.135, 7.178], [2.349, 1.25, 10.9], [4.869, 0.284, 9.562], [0.727, 4.237, 5.222], [0.948, 2.83, 14.422], [5.222, 1.85, 9.377], [0.936, 7.555, 11.424], [1.226, 7.245, 8.311], [0.24, 4.218, 8.296], [3.657, 5.504, 13.587], [5.361, 7.169, 6.794], [0.87, 9.965, 8.135], [9.397, 2.346, 5.189], [9.343, 7.72, 13.592], [9.319, 2.646, 12.236], [4.699, 8.564, 6.408], [7.684, 3.575, 10.418], [9.644, 3.925, 5.591], [10.428, 0.563, 8.81], [0.901, 1.016, 10.065], [9.01, 0.041, 9.4], [4.219, 6.012, 6.727], [7.773, 5.666, 7.822], [6.551, 6.678, 5.802], [9.237, 3.654, 10.957], [2.004, 1.064, 12.432], [10.24, 3.6, 9.695], [0.819, 9.331, 6.634], [2.101, 2.499, 15.618], [2.749, 7.837, 8.15], [1.814, 3.294, 6.069], [8.131, 8.069, 9.336], [3.731, 4.408, 18.867], [1.583, 10.459, 16.27], [5.547, 8.906, 12.461], [2.092, 5.378, 13.161], [6.019, 4.172, 6.457], [0.948, 5.666, 8.408], [7.844, 9.557, 9.943], [6.302, 10.028, 9.699], [9.992, 1.498, 7.556], [9.92, 7.645, 12.084], [1.41, 1.772, 5.659], [4.332, 3.162, 9.734], [2.364, 9.515, 6.184], [7.235, 5.285, 6.312], [1.731, 8.783, 12.036], [2.918, 2.689, 10.368], [0.736, 7.698, 9.803], [6.622, 4.605, 11.102], [7.019, 9.369, 12.791], [4.112, 3.984, 8.375], [5.928, 7.349, 8.322], [10.37, 1.303, 5.975], [6.861, 6.044, 10.376], [9.373, 5.026, 11.809], [1.483, 3.366, 7.667], [8.051, 9.663, 11.558], [3.698, 0.227, 10.726], [9.214, 6.214, 14.238], [1.641, 6.075, 11.77], [8.346, 4.826, 5.196], [10.302, 3.938, 14.887], [3.38, 5.363, 21.994], [10.379, 0.112, 21.991], [10.158, 8.904, 14.348], [6.879, 7.89, 21.803], [1.417, 3.84, 19.635], [8.79, 4.851, 16.602], [1.926, 5.593, 18.665], [5.307, 6.681, 20.082], [5.13, 1.822, 19.783], [3.975, 8.091, 14.709], [10.38, 3.889, 23.379], [5.77, 9.599, 18.64], [8.628, 2.595, 23.751], [8.548, 6.572, 20.178], [1.629, 1.226, 22.273], [3.188, 1.514, 17.842], [5.129, 7.848, 23.759], [3.38, 3.888, 23.376], [3.351, 6.87, 17.85], [5.131, 1.225, 22.273], [1.669, 5.098, 16.722], [8.968, 3.719, 19.226], [7.161, 0.201, 13.712], [3.378, 2.637, 21.79], [5.33, 0.853, 17.795], [5.958, 10.483, 15.978], [1.633, 5.036, 23.81], [3.379, 0.11, 21.988], [8.63, 6.481, 22.29], [1.629, 2.595, 23.744], [5.314, 2.339, 16.186], [10.453, 5.94, 16.006], [8.63, 10.292, 23.807], [10.38, 5.365, 21.998], [6.702, 8.159, 19.729], [10.379, 9.145, 23.386], [8.702, 4.278, 13.526], [6.85, 6.973, 17.976], [5.13, 2.594, 23.745], [10.372, 2.64, 21.792], [5.071, 5.81, 18.174], [5.13, 5.034, 23.809], [10.175, 7.822, 19.666], [10.371, 7.892, 21.804], [8.627, 7.849, 23.765], [0.4, 9.135, 18.291], [6.878, 2.638, 21.791], [1.454, 6.813, 20.181], [8.629, 1.228, 22.276], [7.174, 2.678, 19.635], [5.132, 6.477, 22.287], [6.881, 3.887, 23.378], [8.711, 1.408, 20.198], [4.756, 5.542, 16.134], [10.355, 6.214, 18.278], [3.067, 6.745, 15.712], [3.38, 9.144, 23.382], [6.882, 5.364, 21.995], [1.631, 10.29, 23.804], [10.463, 2.377, 19.673], [5.128, 10.29, 23.805], [1.627, 7.849, 23.757], [8.631, 5.036, 23.811], [8.319, 5.467, 18.388], [3.168, 2.658, 19.689], [6.88, 9.143, 23.385], [1.664, 1.343, 20.18], [1.63, 6.478, 22.287], [6.88, 0.11, 21.991], [3.377, 7.888, 21.802], [8.471, 8.907, 19.239], [6.807, 4.807, 12.724], [0.059, 1.522, 14.416], [9.258, 10.417, 16.459], [0.501, 1.948, 17.697], [7.511, 9.026, 16.904], [0.102, 9.177, 16.488], [10.447, 0.158, 12.673], [1.826, 3.733, 13.343], [7.143, 1.624, 17.964], [6.196, 1.464, 14.777], [9.326, 7.755, 16.512], [5.488, 6.834, 13.531], [7.548, 2.711, 14.638], [5.116, 4.089, 10.808], [9.116, 2.26, 16.346], [4.896, 1.779, 13.653], [6.558, 4.401, 18.737], [3.444, 9.706, 13.04], [3.987, 3.687, 14.948], [1.321, 7.739, 16.233]]}, "structure_after_r2SCAN": {"cell_angstrom": [10.5, 10.5, 29.0], "elements": "O Si Si Si O O O Si O O O Si Si O Si O Si Si Si O Si O O Si O O O Si Si O O O O O Si O O Si O O Si O O O O Si O O Si O O O O Si O Si O O O Si Si O O Si O O O O O O O O O O O O O O O Hf O O O Hf O O O Hf O O Hf O Hf O O O O Hf O O O Hf O O Hf O O Hf Hf Hf O O O Hf O Hf O O O O O Hf Hf Hf Hf O O O Hf Hf O O Hf O O O Hf Hf Hf O Hf O O O O O O O Ca W Ca O O W O Ca O O Ca O O Ca Ca O", "tags": "00111100000110111001000110100110001110100111110011010100111110001101111012212111111212121221211121122221122121122121221212122111122212221121222111111111111111111111", "positions_angstrom": [[3.377, 3.662, 5.866], [4.443, 4.417, 6.85], [7.253, 6.74, 8.964], [1.831, 1.457, 16.686], [7.696, 8.153, 13.56], [1.368, 6.218, 14.244], [4.053, 10.207, 8.315], [3.452, 9.07, 7.312], [10.32, 10.194, 5.68], [0.429, 7.787, 6.963], [9.6, 4.135, 7.178], [2.346, 1.263, 10.891], [4.869, 0.29, 9.556], [0.727, 4.237, 5.222], [0.96, 2.872, 14.294], [5.221, 1.855, 9.376], [0.902, 7.61, 11.354], [1.226, 7.245, 8.311], [0.24, 4.218, 8.296], [3.633, 5.59, 13.44], [5.361, 7.169, 6.794], [0.87, 9.965, 8.135], [9.397, 2.346, 5.189], [9.324, 7.775, 13.494], [9.308, 2.658, 12.201], [4.699, 8.564, 6.408], [7.655, 3.588, 10.402], [9.644, 3.925, 5.591], [10.428, 0.563, 8.81], [0.892, 1.014, 10.072], [9.006, 0.044, 9.373], [4.219, 6.012, 6.727], [7.773, 5.666, 7.822], [6.551, 6.678, 5.802], [9.21, 3.659, 10.931], [2.006, 1.104, 12.428], [10.224, 3.591, 9.681], [0.819, 9.331, 6.634], [2.146, 2.52, 15.445], [2.749, 7.837, 8.15], [1.814, 3.294, 6.069], [8.132, 8.072, 9.308], [3.703, 4.409, 18.692], [1.598, 10.475, 16.08], [5.54, 8.943, 12.407], [2.071, 5.432, 13.019], [6.019, 4.172, 6.457], [0.948, 5.666, 8.408], [7.841, 9.559, 9.904], [6.301, 10.031, 9.661], [9.992, 1.498, 7.556], [9.88, 7.681, 11.985], [1.41, 1.772, 5.659], [4.329, 3.164, 9.73], [2.364, 9.515, 6.184], [7.235, 5.285, 6.312], [1.693, 8.832, 11.977], [2.908, 2.693, 10.348], [0.684, 7.756, 9.747], [6.601, 4.619, 11.09], [7.007, 9.411, 12.741], [4.112, 3.984, 8.375], [5.928, 7.349, 8.322], [10.37, 1.303, 5.975], [6.847, 6.056, 10.367], [9.343, 5.043, 11.763], [1.483, 3.366, 7.667], [8.044, 9.677, 11.511], [3.692, 0.241, 10.718], [9.207, 6.274, 14.132], [1.61, 6.126, 11.634], [8.346, 4.826, 5.196], [10.336, 3.991, 14.778], [3.335, 5.394, 21.802], [10.333, 0.143, 21.799], [10.151, 8.958, 14.233], [6.833, 7.921, 21.611], [1.385, 3.855, 19.482], [8.707, 4.927, 16.366], [1.912, 5.598, 18.507], [5.267, 6.69, 19.895], [5.098, 1.827, 19.61], [3.968, 8.152, 14.638], [10.334, 3.92, 23.187], [5.748, 9.59, 18.462], [8.582, 2.626, 23.559], [8.504, 6.584, 19.975], [1.584, 1.257, 22.081], [3.166, 1.508, 17.68], [5.083, 7.879, 23.567], [3.335, 3.918, 23.184], [3.339, 6.875, 17.697], [5.086, 1.256, 22.081], [1.664, 5.12, 16.567], [8.943, 3.669, 18.893], [7.197, 0.245, 13.638], [3.332, 2.667, 21.598], [5.267, 0.834, 17.633], [5.914, 10.495, 15.83], [1.588, 5.066, 23.618], [3.334, 0.14, 21.796], [8.584, 6.512, 22.098], [1.583, 2.626, 23.552], [5.237, 2.347, 16.036], [10.448, 5.98, 15.87], [8.584, 10.323, 23.615], [10.335, 5.396, 21.806], [6.684, 8.15, 19.538], [10.333, 9.176, 23.194], [8.686, 4.327, 13.496], [6.816, 6.982, 17.778], [5.084, 2.625, 23.553], [10.326, 2.671, 21.6], [5.05, 5.809, 18.001], [5.084, 5.065, 23.617], [10.145, 7.839, 19.474], [10.325, 7.923, 21.612], [8.581, 7.88, 23.573], [0.426, 9.174, 18.154], [6.833, 2.669, 21.599], [1.417, 6.835, 19.995], [8.583, 1.259, 22.084], [7.134, 2.672, 19.434], [5.086, 6.508, 22.095], [6.835, 3.918, 23.186], [8.679, 1.437, 20.014], [4.754, 5.565, 15.946], [10.324, 6.216, 18.101], [3.05, 6.773, 15.578], [3.334, 9.174, 23.19], [6.836, 5.394, 21.803], [1.585, 10.321, 23.612], [10.438, 2.39, 19.487], [5.083, 10.321, 23.613], [1.581, 7.88, 23.565], [8.586, 5.067, 23.619], [8.283, 5.47, 18.186], [3.132, 2.667, 19.511], [6.834, 9.174, 23.193], [1.626, 1.356, 19.995], [1.584, 6.509, 22.095], [6.835, 0.141, 21.799], [3.332, 7.919, 21.61], [8.446, 8.927, 19.049], [6.781, 4.828, 12.708], [0.042, 1.58, 14.345], [9.268, 10.463, 16.355], [0.525, 1.988, 17.511], [7.498, 9.077, 16.753], [0.101, 9.219, 16.357], [10.407, 0.242, 12.6], [1.818, 3.786, 13.204], [7.084, 1.62, 17.775], [6.185, 1.5, 14.666], [9.325, 7.815, 16.384], [5.51, 6.878, 13.521], [7.535, 2.75, 14.575], [5.098, 4.094, 10.807], [9.115, 2.303, 16.243], [4.932, 1.799, 13.484], [6.531, 4.413, 18.576], [3.425, 9.727, 12.994], [3.999, 3.723, 14.71], [1.302, 7.764, 16.1]]}, "run_times": ["melt and quench of 2 cells with the learned potential PET-MAD, 64 runs (164 atoms): 2,000 to 4,723 s each on 4 vCPUs (AMD EPYC, Intel Xeon).", "r²SCAN relaxation, 128 runs (164 atoms): 108 to 701 s each on 16 vCPUs (AMD EPYC, Intel Xeon).", "HSE06 single point, 4 runs (164 atoms): 412 to 460 s each on 16 vCPUs (AMD EPYC)."]}